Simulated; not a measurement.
{"formula": "Bi2GeO5", "space_group": "C2/c", "property": "orbital make-up of the electronic states", "method": {"name": "r²SCAN, with Löwdin's projections of the states", "program": "our DFT code", "known_error": "In our tests on 61 crystals, our DFT code and VASP agreed within 0.05 eV on a centre and 1 point on a share nine times in ten, but another choice of orbitals often changes a share by 10 to 60% of itself, and typically moves a centre by 0.1 eV, or by 0.3 for an early metal's d and 0.7 for a metal's p."}, "notes": ["Our DFT code projects the states on free atoms' orbitals, made orthogonal by Löwdin's method, and our own script averages over energy, so counts and shares are approximate.", "A shell's centre is the mean energy of the middle 80% of its filled states, over all its element's atoms, and its marks are the means around their 10% and 90% points. Its count includes its share of the bonds, so a formally empty shell has one too.", "What a shell has below the lowest energy that is counted, as in the 2s bands of N, O and F, is left out, so its count can be short.", "Energies are from the valence-band top, and states are counted down to −12 eV, or −17 for Bi 6s and Ge 4s. A shell may have gaps between its marks, so its centre is a mean and needn't be a level. Weight in a distant band can pull a mark far out, and the centre too.", "The shares of the highest filled and the lowest empty state are means over any states that are degenerate with them. Those within 0.3 eV can differ, since a flatter band nearby can outweigh that state.", "The rest of the states lies in shells that aren't named, such as most elements' outer s, or in no orbital, as between the atoms.", "These states are calculated without spin–orbit coupling, which would split Bi 6p.", "The remaining notes are on the crystal's structure and ground state.", "With spin–orbit coupling a gap in r²SCAN is usually too narrow, so it needn't be nearer the real one than the gap without."], "caution": "The crystal's structure or ground state is in some doubt; see the notes after the results.", "values": {"filled_shells": {"Bi 6s": {"electrons_per_atom": 1.8, "centre_eV": -8.04, "lower_mark_eV": -10.1, "upper_mark_eV": -0.5}, "Bi 6p": {"electrons_per_atom": 1.3, "centre_eV": -3.76, "lower_mark_eV": -5.6, "upper_mark_eV": -1.8}, "Ge 4s": {"electrons_per_atom": 0.5, "centre_eV": -7.17, "lower_mark_eV": -9.5, "upper_mark_eV": -5.3}, "Ge 4p": {"electrons_per_atom": 1.0, "centre_eV": -4.25, "lower_mark_eV": -5.7, "upper_mark_eV": -2.2}, "O 2p": {"electrons_per_atom": 5.0, "centre_eV": -2.65, "lower_mark_eV": -6.0, "upper_mark_eV": -0.8}}, "shares_within_0.3_eV_of_the_valence_band_top_percent": {"O 2p": 76, "Bi 6s": 17, "Bi 6p": 3, "Ge 4p": 1, "the rest": 2}, "shares_within_0.3_eV_of_the_conduction_band_bottom_percent": {"Bi 6p": 66, "O 2p": 11, "Ge 4s": 5, "Ge 4p": 1, "Bi 6s": 1, "the rest": 16}, "shares_of_the_highest_filled_state_percent": {"O 2p": 78, "Bi 6s": 18, "Bi 6p": 3, "the rest": 2}, "shares_of_the_lowest_empty_state_percent": {"Bi 6p": 67, "O 2p": 10, "Ge 4s": 5, "Ge 4p": 1, "the rest": 17}}, "structure": {"cell": {"a": 15.097, "b": 7.027, "c": 11.242, "beta": 122.27}, "sites": [["Bi", "8f", 0.0461, 0.2442, 0.4911], ["Bi", "8f", 0.1431, 0.1114, 0.8463], ["Ge", "8f", 0.1825, 0.4088, 0.3141], ["O", "8f", 0.0239, 0.086, 0.9079], ["O", "8f", 0.0883, 0.5072, 0.1515], ["O", "8f", 0.1263, 0.2017, 0.3339], ["O", "8f", 0.1982, 0.1339, 0.6727], ["O", "8f", 0.2046, 0.4357, 0.9504]], "relaxed_in": "r²SCAN", "starting_structure": "a calculated one from the Alexandria database"}, "ground_state": {"method": "r²SCAN", "program": "our DFT code", "energy_above_hull_meV_per_atom": 51, "magnetic_order": "none"}, "notes_on_the_results": {"notes": ["The remaining notes are on the crystal's structure and ground state.", "Another structure of this formula, one from the Materials Project in space group Cmc2_1, lies 43 meV per atom below the crystal.", "The ground state's band edges weren't searched for again with spin–orbit coupling, so its gap with that may be too wide.", "Without spin–orbit coupling, a wide gap in r²SCAN of an oxide of Bi is typically within about 10% of the measured edge of absorption."]}, "run_times": {"this_property": ["Our DFT code, r²SCAN single point with density of states (32 atoms, 5×5×5 k-mesh, 10×10×10 k-mesh for the density of states): 2.5 min on 16 vCPUs (AMD EPYC)."]}}